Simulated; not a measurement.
{"formula": "Ca3Si4", "space_group": "P6_3/m", "property": "effective masses", "method": {"name": "r²SCAN without spin–orbit coupling or phonons, as the bare bands' conductivity masses, averaged over each edge's carriers at 300 K", "program": "The DFT code and BoltzTraP2 26.3.1", "known_error": "In our tests against HSE06 with spin–orbit coupling, r²SCAN's mean masses were 8% off for the electrons of 12 semiconductors and 13% off for the holes of nine, which were mostly too light."}, "notes": ["A carrier's mass is the harmonic mean over directions.", "The distance to the next band is the least at one k-point, among the states within 0.1 eV of the edge.", "Coordinates of k are in the reciprocal axes of the conventional cell."], "caution": "The crystal's structure or ground state is in some doubt; see the notes after the results.", "structure": {"cell": {"a": 8.529, "c": 14.89}, "sites": [["Ca", "2a", 0, 0, 0.25], ["Ca", "2b", 0, 0, 0], ["Ca", "2c", "1/3", "2/3", 0.25], ["Ca", "12i", 0.0939, 0.4215, 0.5972], ["Si", "2d", "2/3", "1/3", 0.25], ["Si", "4f", "1/3", "2/3", 0.0579], ["Si", "6h", 0.3824, 0.0562, 0.25], ["Si", "12i", 0.0911, 0.3548, 0.1105]], "relaxed_in": "r²SCAN", "starting_structure": "a calculated one from the Materials Project"}, "values": {"electron_mass_mₑ": 2.3, "electron_masses_by_direction_mₑ": {"in the ab plane": 1.9, "along c": 4.2}, "electron_density_of_states_mass_mₑ": 5.0, "effective_density_of_conduction_states_at_300_K_per_cm3": 2.8e+20, "conduction_bottom_at": "near k = (0.35, 0.22, 0)", "distance_to_the_next_conduction_band_eV": 0.0, "hole_mass_mₑ": 1.1, "hole_masses_by_direction_mₑ": {"in the ab plane": 1.3, "along c": 0.96}, "hole_density_of_states_mass_mₑ": 2.8, "effective_density_of_valence_states_at_300_K_per_cm3": 1.2e+20, "valence_top_at": "near k = (0.21, 0.08, 0)", "distance_to_the_next_valence_band_eV": 0.05}, "ground_state": {"method": "r²SCAN", "program": "dft", "energy_above_hull_meV_per_atom": 0, "magnetic_order": "none"}, "notes_on_the_results": {"notes": ["The remaining notes are on the crystal's structure and ground state.", "Learned potentials relaxed some other structures of this formula and put them higher, and DFT didn't calculate them, so one may still be lower.", "In r²SCAN, a gap as narrow as this crystal's is often half the real one, or less."]}, "run_times": {"this_property": ["r²SCAN single point with band energies, 7 runs (42 atoms, 48 k-points): from 11 s (bands at 1 k-point) to 2.4 min (bands at 320 k-points) on 16 vCPUs (AMD EPYC), summing to 9.1 min.", "BoltzTraP2, band interpolation and Boltzmann transport (42 atoms, 11 bands, 480 irreducible k-points): 16 s on 4 vCPUs (AMD EPYC).", "Together these used 2.4 vCPU-hours."]}}